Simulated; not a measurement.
{"formula": "WCo7", "space_group": "P-6m2", "property": "surface energy and work function", "of": {"face": "(1 0 -1 0)", "terminations": ["2 Co, with 2 Co at 0.70 Å and 2 Co at 2.13 Å beneath it as cut", "WCo, with 2 Co at 0.75 Å beneath it as cut"]}, "method": {"name": "r²SCAN on a slab", "program": "dft", "known_error": "In our r²SCAN tests on four faces of Fe and Ni, work functions were 0.25 to 1.0 eV too low, and Fe's mean surface energy matched measurement; other magnets' are untested."}, "notes": ["The slab was started in the crystal's magnetic order, and no other was tried at the face.", "The surface stress is rough: in our test on one face of a metal, it went from 0.8 to 1.9 N/m with the mesh and the thickness.", "The moments are sizes, for each element's outermost atoms, however deep those lie. Each is within a sphere whose radius is about 0.4 of its atom's shortest bond, so a change in that bond at the face changes the value by that alone.", "The cut breaks 39.3 Co–Co (2.49 to 2.60 Å) and 19.6 W–Co (2.51 to 2.52 Å) bonds per nm², for the two new faces together.", "The slab's two sides differ, so its energy and stress are their means, and any pair of numbers is in the order of the terminations.", "The slab is bare and stoichiometric. A learned potential (PET-OMat) chose its cut and starting positions, from which r²SCAN relaxed it, with its middle held. A reconstruction may have been missed, and no other thickness was tried.", "The values leave out spin–orbit coupling.", "The remaining notes are on the crystal's structure and ground state.", "r²SCAN puts the magnetic metals Cr, Fe and Co too low in energy beside many of their compounds, so one that has been made can seem unstable, most of all where that element is among its competing phases.", "r²SCAN can give a metal moments that are too large, or that the real one lacks, and can choose the wrong order."], "structure": {"cell": {"a": 5.03, "c": 4.048}, "sites": [["W", "1a", 0, 0, 0], ["Co", "1d", "1/3", "2/3", 0.5], ["Co", "3j", 0.4991, 0.5009, 0], ["Co", "3k", 0.8277, 0.1723, 0.5]], "relaxed_in": "r²SCAN", "starting_structure": "an ordered model of a disordered alloy, made by putting other elements into a structure from the Materials Project or the Crystallography Open Database and relaxing it with the learned potential PET-OMat", "slab": {"atoms": 24, "thickness_A": 13.1, "surface_cell": {"a": 4.05, "b": 5.03, "gamma": 90.0}}}, "values": {"mean_surface_energy_J_per_m2": 2.52, "work_function_eV": [4.73, 4.52], "mean_tensile_surface_stress_averaged_over_directions_N_per_m": 2.0, "outer_atoms_move_out_from_slab_middle_A": [{"Co": {"least": -0.21, "greatest": -0.06}}, {"W": -0.03, "Co": -0.11}], "moment_within_spheres_of_topmost_atoms_μB": [{"Co": 2.05, "W": 0.44}, {"Co": 1.64, "W": 0.62}], "their_moment_within_spheres_in_the_crystal_μB": [{"Co": {"least": 1.33, "greatest": 2.03}, "W": 0.49}, {"Co": 1.42, "W": 0.49}]}, "ground_state": {"method": "r²SCAN", "program": "dft", "energy_above_hull_meV_per_atom": 161, "magnetic_order": "ferromagnetic"}, "notes_on_the_results": {"notes": ["Another cut of this face gives 2.44 J/m², as the mean of its two sides."]}, "run_times": {"this_property": ["The learned potential PET-OMat, first guess at the structure, which DFT may not use (8 atoms): 9 s on 4 vCPUs (AMD EPYC).", "The learned potential PET-OMat, screening and relaxations of candidate slabs, 3 runs (at most 96 atoms): from 42 s (1 face) to 88 s (12 faces) on 16 vCPUs, summing to 3.1 min.", "r²SCAN relaxation in a fixed cell, 5 runs (spin-polarised, cell with vacuum): from 46 s (24 atoms, 64 k-points, 5 steps) to 3.9 min (32 atoms, 64 k-points, 6 steps) on 16 vCPUs (AMD EPYC), summing to 9.8 min.", "r²SCAN single point, 8 runs (spin-polarised): from 18 s (8 atoms, 2,057 k-points) to 3.5 min (32 atoms, 121 k-points, cell with vacuum) on 16 vCPUs (AMD EPYC), summing to 12 min.", "Together these used 6.7 vCPU-hours.", "These runs were for 5 cuts of its faces together."]}}